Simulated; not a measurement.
{"formula": "CsH2AsO4", "space_group": "Fdd2", "property": "band gap", "method": {"name": "HSE06, without phonons or spin–orbit coupling, but for the values that name the coupling", "program": "dft"}, "values": {"band_gap_eV": 6.06, "gap_type": "direct", "valence_top_at": "Γ", "conduction_bottom_at": "Γ", "least_direct_gap_eV": 6.06, "band_gap_with_spin_orbit_eV": 6.06}, "structure": {"cell": {"a": 11.192, "b": 11.605, "c": 7.887}, "sites": [["Cs", "8a", 0, 0, 0], ["H", "16b", 0.0716, 0.2091, 0.634], ["As", "8a", 0, 0, 0.5195], ["O", "16b", 0.0269, 0.3812, 0.1305], ["O", "16b", 0.1191, 0.0266, 0.3842]], "relaxed_in": "r²SCAN", "starting_structure": "a measured one, of the deuterated compound, from the Crystallography Open Database"}, "ground_state": {"method": "r²SCAN", "program": "dft", "energy_above_hull_meV_per_atom": 0, "band_gap_eV": 4.87, "magnetic_order": "none"}, "notes_on_the_results": {"notes": ["Spin–orbit coupling doesn't change the gap in r²SCAN on this structure, and so is taken not to change HSE06's."], "on_the_method": {"known_error": "In our tests on 19 crystals other than halides to which it gave over 6 eV, HSE06 missed the measured gap, mostly an edge of absorption, by 0.65 eV on average, and was usually too narrow."}}, "run_times": {"this_property": ["HSE06 single point with band energies (16 atoms, 3×3×3 k-mesh, bands at 4 k-points): 22 s on 16 vCPUs (AMD EPYC).", "r²SCAN+SOC single point with band energies (16 atoms, 32 k-points, with a search for the band edges over many further k-points): 43 s on 16 vCPUs (AMD EPYC).", "Together these used 17 vCPU-minutes.", "Of these, the runs added for a study of the band edges with spin–orbit coupling (methods run: r²SCAN+SOC) used 11 vCPU-minutes.", "A calculation may also rest on runs that weren't added for it."]}}